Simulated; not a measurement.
{"formula": "Ca2CuAu3Ge4", "space_group": "P-4m2", "property": "Bader charges", "method": {"name": "r²SCAN, with Bader's analysis of the density", "program": "our DFT code", "known_error": "In our tests on over 100 crystals, our DFT code's and VASP's mean charges of an element differed by 0.01 e in the median, and by about 0.3 e at most, in perchlorates, where our DFT code's match a calculation with all the electrons."}, "notes": ["Sites are numbered by element in the order of the structure's list, and are given only where an element's atoms differ by 0.05 e or more.", "A Bader charge is not an oxidation state: in a salt it's usually smaller, and in an alloy it also counts how the atoms share the space.", "Our own script averages the atoms' charges, and gives any maximum of the density on a bond between two like atoms of a non-metal or metalloid to those atoms.", "Electrons between the atoms, as in an electride, count as an atom's unless the density has a maximum there.", "The values leave out spin–orbit coupling."], "values": {"mean_charges_e": {"Ca": 1.46, "Cu": -0.04, "Au": -0.97, "Ge": 0.01}, "charges_of_unlike_sites_e": {"Au1": -0.87, "Au2": -1.03, "Ge1": 0.17, "Ge2": 0.18, "Ge3": -0.15}, "mean_basin_volumes_Å3": {"Ca": 14.2, "Cu": 15.5, "Au": 25.6, "Ge": 19.2}}, "structure": {"cell": {"a": 4.253, "c": 10.93}, "sites": [["Ca", "2g", 0, 0.5, 0.2356], ["Cu", "1a", 0, 0, 0], ["Au", "1b", 0.5, 0.5, 0], ["Au", "2g", 0, 0.5, 0.6441], ["Ge", "1c", 0.5, 0.5, 0.5], ["Ge", "1d", 0, 0, 0.5], ["Ge", "2g", 0, 0.5, 0.8721]], "relaxed_in": "r²SCAN", "starting_structure": "a calculated one from the Alexandria database"}, "ground_state": {"method": "r²SCAN", "program": "our DFT code", "energy_above_hull_meV_per_atom": 58, "magnetic_order": "none"}, "run_times": {"this_property": ["Our DFT code, r²SCAN single point with Bader charges (10 atoms, 432 k-points): 39 s on 4 vCPUs (AMD EPYC)."]}}